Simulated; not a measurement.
{"material": "amorphous Ge₁₉Sn₅Se₇₆", "family": "selector and phase-change alloys", "design": {"base": "Se", "second": "Sn", "second_percent": 5, "third": "Ge", "third_percent": 19, "fourth": null, "fourth_percent": 0}, "nominal_atomic_percent": {"Ge": 19.0, "Se": 76.0, "Sn": 5.0}, "method": "One cell of this glass, which learned potentials quenched from the melt and DFT then relaxed. One cell's values scatter about the glass's. The melts were cooled under a load, which was chosen to bring six trial glasses near their measured densities. So fast a quench leaves more disorder than a real glass has, and the composition may really crystallise or unmix. VASP then calculated the cells in r²SCAN+rVV10 at one k-point, without spin. A learned potential proposes how the ions follow a strain or a field, and directions in which it slides are pinned. That can leave one cell's modulus a fifth too high. The moduli are Voigt's averages, an upper bound. Neighbours are counted within 0.4 Å of the sum of their covalent radii but not across four-membered rings, and their means are over the atoms. The mean bond length averages each kind of bond's median. The formation energy is from the elements' crystals and molecules, with no correction. The electrons' responses are plain r²SCAN's. The spectrum is of independent electrons on a finer mesh, with the empty bands raised by HSE06's shift. Tauc's line is fitted where α is 100,000 to 400,000 per cm. The index is at 1550 nm, from that spectrum alone. The index leaves out the defects' absorption, below the Tauc gap or under 0.25 eV in r²SCAN. A nearly gapless cell's index can be a fifth from the others'.", "check_against_measurements": {"summary": "Against measurements on chalcogenide films and glasses, this method's mean error, and its root-mean-square error in a change, were: density 3% low and 4% (32 cases, and 1 with no value); Young's modulus 14% low and 20% (32 cases); index 7% high and 11% (18 cases); dielectric constant κ 4% high and 24% (8 cases, and 2 with no value); Tauc gap 22% low and 29% (27 cases). Over amorphous materials of all sorts, they were 1% high and 2% for 50 bond lengths, and 1% high and 13% for 53 coordination numbers. Between like materials the Tauc gap did no better than predicting no change. There were too few cases to judge dielectric constant κ. No formation energy or thermal conductivity was compared.", "properties": {"density": {"bar": "met", "least_change_taken_as_resolved": "10%"}, "Young's modulus": {"bar": "missed, with an error in a change of 20%, against a bar of 13% and 44% for predicting no change", "least_change_taken_as_resolved": "22%"}, "refractive index": {"bar": "missed, with an error in a change of 11%, against a bar of 3.5% and 22% for predicting no change", "least_change_taken_as_resolved": "13%"}, "mean bond length": {"bar": "missed, with an error in a change of 2.7% among films, against a bar of 2% and 22% for predicting no change", "least_change_taken_as_resolved": "4%"}, "mean coordination number": {"bar": "missed, with an error in a change of 13% (15% among films), against a bar of 10% and 69% for predicting no change", "least_change_taken_as_resolved": "17%"}}, "failed": {"Tauc gap, between like materials": "an error in a change of 29%, against a bar of 9% and 24% for predicting no change"}}, "atoms_in_the_cell": {"Ge": 19, "Se": 76, "Sn": 5}, "density_g_per_cm3": 4.16, "youngs_modulus_gpa": 11.73, "mean_coordination": 2.5, "mean_bond_length_angstrom": 2.402, "formation_energy_ev_per_atom": -0.15, "bulk_modulus_gpa": 9.539, "shear_modulus_gpa": 4.529, "failures": [], "structure_from_the_learned_potential": {"cubic_cell_side_angstrom": 14.625, "positions_angstrom": {"Ge": [[14.023, 11.86, 10.002], [6.805, 8.609, 6.908], [14.008, 10.098, 0.882], [1.964, 11.679, 3.268], [12.18, 3.076, 11.589], [1.801, 11.5, 8.183], [3.766, 1.863, 9.837], [11.638, 12.384, 1.736], [0.807, 5.599, 5.686], [13.488, 3.796, 0.136], [6.456, 9.74, 10.62], [3.792, 14.587, 3.391], [5.587, 11.921, 12.661], [4.923, 6.479, 4.602], [3.532, 4.554, 12.19], [8.604, 14.532, 6.825], [2.435, 13.462, 11.283], [10.036, 13.958, 4.17], [11.07, 10.235, 8.757]], "Se": [[0.365, 12.554, 12.044], [6.665, 3.251, 7.201], [6.429, 13.633, 7.065], [8.03, 8.984, 0.003], [12.05, 11.039, 14.477], [13.583, 7.071, 5.653], [1.195, 10.042, 4.838], [9.536, 8.407, 3.781], [1.73, 5.087, 3.532], [8.568, 6.816, 0.652], [5.444, 12.895, 3.571], [9.504, 0.833, 8.796], [9.325, 9.297, 12.713], [8.164, 8.142, 11.046], [0.211, 8.39, 14.102], [8.258, 10.38, 6.319], [2.53, 8.852, 0.012], [14.546, 6.135, 9.487], [13.333, 9.466, 3.06], [1.006, 4.778, 0.091], [2.418, 6.804, 6.945], [3.019, 1.178, 7.711], [8.821, 10.971, 8.513], [4.176, 11.338, 2.374], [3.562, 12.304, 9.539], [5.267, 8.999, 8.681], [5.609, 8.733, 4.87], [10.464, 7.237, 1.971], [10.385, 3.34, 6.364], [4.711, 1.949, 4.204], [0.598, 9.771, 9.517], [0.747, 0.51, 1.401], [11.402, 8.081, 9.64], [1.198, 4.992, 12.369], [3.868, 4.23, 9.862], [7.578, 3.007, 14.495], [5.395, 3.471, 0.573], [8.312, 0.989, 0.812], [0.064, 13.105, 8.091], [3.069, 0.762, 1.257], [6.613, 5.16, 3.625], [8.569, 1.102, 4.735], [10.996, 4.972, 7.939], [3.885, 13.461, 13.144], [4.246, 5.419, 6.617], [7.991, 6.605, 7.301], [1.896, 13.711, 4.519], [9.374, 12.43, 2.479], [8.565, 4.085, 10.943], [12.159, 0.077, 1.434], [6.951, 12.244, 14.59], [3.807, 6.914, 0.164], [4.827, 6.476, 12.672], [12.45, 5.436, 11.96], [4.805, 9.722, 12.339], [12.37, 10.221, 6.832], [1.06, 11.77, 1.037], [8.327, 13.974, 13.744], [4.044, 2.622, 13.497], [10.319, 12.991, 6.288], [12.946, 11.761, 3.641], [3.013, 7.02, 3.28], [13.236, 2.115, 9.72], [2.953, 10.526, 6.376], [9.892, 2.486, 12.039], [10.514, 4.579, 4.371], [1.923, 1.167, 11.141], [13.019, 3.337, 2.406], [6.977, 12.074, 10.737], [13.296, 1.899, 13.327], [12.242, 0.127, 3.783], [11.736, 11.847, 10.424], [0.259, 2.064, 3.12], [11.663, 5.209, 14.179], [5.782, 0.901, 10.632], [0.195, 3.415, 6.355]], "Sn": [[13.432, 8.107, 8.049], [5.262, 1.227, 6.572], [8.622, 6.248, 4.827], [13.391, 4.221, 8.295], [7.52, 2.321, 9.407]]}}, "structure_relaxed_by_dft": {"cubic_cell_side_angstrom": 14.711, "positions_angstrom": {"Ge": [[14.033, 12.0, 9.97], [6.917, 8.612, 6.99], [14.085, 10.19, 0.822], [1.929, 11.643, 3.321], [12.224, 3.077, 11.67], [1.742, 11.526, 8.127], [3.835, 1.897, 9.881], [11.753, 12.535, 1.709], [0.78, 5.759, 5.785], [13.579, 3.804, 0.117], [6.492, 9.809, 10.679], [3.908, 14.402, 3.551], [5.535, 11.983, 12.698], [5.008, 6.443, 4.679], [3.514, 4.542, 12.304], [8.699, 14.644, 6.835], [2.392, 13.58, 11.165], [10.183, 14.16, 4.165], [11.066, 10.343, 8.861]], "Se": [[0.306, 12.756, 11.978], [6.782, 3.222, 7.252], [6.518, 13.724, 7.057], [8.005, 9.069, 0.02], [12.143, 11.2, 14.514], [13.694, 7.287, 5.786], [1.049, 9.977, 4.825], [9.615, 8.422, 3.883], [1.583, 5.408, 3.555], [8.46, 6.902, 0.72], [5.453, 12.602, 3.851], [9.577, 0.785, 8.852], [9.337, 9.376, 12.825], [8.215, 8.235, 11.114], [0.156, 8.505, 14.074], [8.365, 10.389, 6.364], [2.489, 8.897, 14.665], [14.621, 6.3, 9.601], [13.318, 9.537, 2.966], [0.904, 4.988, 14.683], [2.475, 6.776, 7.091], [3.093, 1.288, 7.723], [8.84, 11.144, 8.521], [4.156, 11.167, 2.519], [3.516, 12.374, 9.449], [5.34, 9.079, 8.712], [5.712, 8.704, 4.957], [10.4, 7.2, 2.021], [10.471, 3.479, 6.528], [4.789, 1.775, 4.181], [0.54, 9.895, 9.582], [1.007, 0.26, 1.392], [11.476, 8.244, 9.856], [1.191, 5.102, 12.355], [4.032, 4.257, 9.986], [7.475, 3.032, 14.647], [5.309, 3.545, 0.667], [8.152, 0.973, 0.833], [0.002, 13.131, 7.984], [3.332, 0.215, 1.29], [6.727, 5.105, 3.738], [8.717, 1.209, 4.784], [11.07, 5.158, 8.073], [3.845, 13.581, 13.015], [4.251, 5.341, 6.637], [8.088, 6.602, 7.397], [1.908, 13.657, 4.596], [9.469, 12.711, 2.426], [8.62, 3.959, 11.08], [12.42, 0.116, 1.443], [6.778, 12.389, 14.699], [3.763, 6.956, 0.154], [4.835, 6.443, 12.788], [12.317, 5.431, 12.125], [4.8, 9.767, 12.363], [12.326, 10.268, 6.913], [1.115, 11.791, 1.046], [8.204, 14.072, 13.825], [3.863, 2.678, 13.755], [10.402, 13.093, 6.252], [13.018, 11.826, 3.627], [3.134, 7.128, 3.354], [13.297, 2.253, 9.735], [2.828, 10.403, 6.367], [9.965, 2.354, 12.144], [10.665, 4.639, 4.476], [1.914, 1.211, 11.08], [13.544, 3.214, 2.434], [7.013, 12.137, 10.834], [13.477, 1.93, 13.35], [12.44, 0.142, 3.795], [11.754, 12.042, 10.445], [1.019, 2.392, 2.563], [11.629, 5.107, 14.363], [5.806, 0.843, 10.676], [0.072, 3.564, 6.348]], "Sn": [[13.457, 8.229, 8.19], [5.34, 1.236, 6.595], [8.728, 6.253, 4.913], [13.477, 4.396, 8.375], [7.58, 2.254, 9.474]]}}, "run_times": ["melt and quench on a learned NEP in LAMMPS, and an anneal on PET-MAD-S 1.6, 6 runs (100 atoms): 682 to 1,176 s each on 4 vCPUs (AMD EPYC, Intel Xeon).", "r²SCAN+rVV10 relaxation in VASP, 6 runs (100 atoms): 448 to 1,240 s each on 16 vCPUs (AMD EPYC, Intel Xeon).", "r²SCAN response to a field in VASP, 4 runs (100 atoms): 1,465 to 3,183 s each on 16 vCPUs (AMD EPYC, Intel Xeon).", "r²SCAN+rVV10 force constants in VASP, 4 runs (100 atoms): 449 to 783 s each on 16 vCPUs (AMD EPYC, Intel Xeon).", "r²SCAN+rVV10 elastic constants in VASP, 6 runs (100 atoms): 607 to 1,393 s each on 16 vCPUs (AMD EPYC, Intel Xeon).", "HSE06 levels in VASP, 4 runs (100 atoms): 159 to 541 s each on 16 vCPUs (AMD EPYC).", "r²SCAN optical spectrum in VASP, 4 runs (100 atoms): 421 to 1,319 s each on 16 vCPUs (AMD EPYC)."]}